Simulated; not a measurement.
{"title": "Co-reactant's ligand exchange, on α-cristobalite SiO₂(101) with 4.9 single silanols per nm²: first Ga(NMe₂)₃ monomer binds at O–H and loses NMe₂ as HNMe₂; and in this step H₂O replaces the grafted group's NMe₂ with OH, releasing HNMe₂", "sort": "co-reactant's ligand exchange", "process": "Steps of this sort occur in a co-reactant's half-cycle of atomic layer deposition. These molecules and this surface are one of many combinations that were calculated for comparison, and need not be a working process.", "equation": "O–Ga(NMe₂)₂* + H₂O → O–Ga(NMe₂)(OH)* + HNMe₂", "notation": "A star marks what is bound to the surface. The atoms before a grafted atom count the surface's hydrogens that its ligands have taken, and it may be bonded to more. NMe₂ is dimethylamido.", "surface": "α-cristobalite SiO₂(101) with 4.9 single silanols per nm², carrying the product of O–H* + Ga(NMe₂)₃ → O–Ga(NMe₂)₂* + HNMe₂. Its Ga atom is bonded to one O and one OH of the face's own", "molecules": ["Ga(NMe₂)₃, tris(dimethylamido)gallium", "H₂O, water", "HNMe₂, dimethylamine"], "series": [{"series": "on several surfaces: first Ga(NMe₂)₃ monomer binds at X–H and loses NMe₂ as HNMe₂; and in this step H₂O replaces the grafted group's NMe₂ with OH, releasing HNMe₂", "what_changes": "the surface", "here": "α-cristobalite SiO₂(101) with 4.9 single silanols per nm²"}, {"series": "on α-cristobalite SiO₂(101) with 4.9 single silanols per nm²: first M(NMe₂)₃ binds at O–H and loses NMe₂ as HNMe₂; and in this step H₂O replaces the grafted group's NMe₂ with OH, releasing HNMe₂", "what_changes": "the central atom M", "here": "Ga"}, {"series": "on α-cristobalite SiO₂(101) with 4.9 single silanols per nm²: first GaL₃ binds at O–H and loses L as HL; and in this step H₂O replaces the grafted group's L with OH, releasing HL", "what_changes": "the ligand L", "here": "NMe₂"}, {"series": "on α-cristobalite SiO₂(101) with 4.9 single silanols per nm²: first Ga(NMe₂)₃ monomer binds at O–H and loses NMe₂ as HNMe₂; and in this step HY replaces the grafted group's NMe₂ with Y, releasing HNMe₂", "what_changes": "the molecule HY", "here": "H₂O"}, {"series": "on α-cristobalite SiO₂(101) with 4.9 single silanols per nm²: first Ga(NMe₂)₃ monomer binds at O–H and loses NMe₂ as HNMe₂; and in this step H₂O replaces the grafted group's NMe₂ with OH, releasing HNMe₂, with or without a helper, whose own adsorption counts in energies from the gas", "what_changes": "the helping molecule", "here": "none"}], "method": {"slab": "The slab was cut from the bulk crystal, with two sheets of tetrahedra. Its lowest layers are held at the bulk's places, and their cut bonds are capped with H. Its top was annealed with the learned potential PET-MAD-S 1.6, and r²SCAN+rVV10 then chose among several forms. The cell has r²SCAN+rVV10's own lattice constants. For this record DFT relaxed all but the 40 held atoms of the slab's 130 (GaSi₃₂C₄H₂₇N₂O₆₄), in a periodic cell of 12.86 by 12.86 Å at 99° (1.63 nm²) that is 25 Å high. Any DFT that went into making the slab beforehand, as for its lattice constants, was done in our DFT code, another plane-wave PAW code.", "dft": "Plane-wave PAW DFT in VASP 6.6.1, with a cutoff of 500 eV, the Γ point alone, Gaussian smearing of 0.01 eV and a dipole correction. Each gas is one molecule in a box, at the same cutoff. The PAW datasets are VASP's C_GW_new, Ga_d, H_GW, N_GW_new, O_GW_new and Si, whose projectors are applied in real space on slabs. Structures were converged on r²SCAN+rVV10's own forces, to 0.03 eV/Å unless a doubt says otherwise, by our optimiser, in which a learned potential only chooses the next point. Each energy is then a single point from a fresh start, with its total moment held at a whole number. Where a closed shell on a slab had orbitals that polarise easily, or a narrow gap, a start with opposed moments was tried too, and a triplet if that won, if the gap was narrow or, in r²SCAN+rVV10, if one atom had filled and empty levels close together. A molecule with a small gap was tried at other total moments. Other methods began from r²SCAN+rVV10's moments, and on a slab kept an open shell's total. The lowest state is given, and that search can miss a lower one. The values in HSE06-D3(BJ), rev-vdW-DF2 and RPBE are such single points on r²SCAN+rVV10's structures, and not those methods' own minima or saddles. RPBE has no dispersion term, so can put a state that dispersion binds, as it does a large adsorbed molecule, far too high. Short launches in RPBE start each run, seed its spins, and print the charges of r²SCAN+rVV10's orbitals, which they then hold still. Their energies and forces, of which VASP can warn, aren't used.", "search": "Paths were searched with the potential PET-MAD (PET-MAD-S 1.6, learned from r²SCAN without spin), with D3(BJ) added. From 6 choices of reacting atoms it relaxed 224 poses with the bonds half made, tried to climb from 32 of them to saddles, and drove the bonds from 20 other starts, and found 34 paths, repeats included. The choices were of these sorts: at the grafted Ga, with the molecule's hydrogen going straight to the NMe₂; at the grafted Ga, with the molecule's proton passed on by an OH bonded to one Si; at the grafted Ga, with the molecule's proton passed on by an OH bonded to one Ga and one Si. A second learned potential made 176 further searches for saddles and relaxed 200 poses of the adsorbed gas. The path that is given began as the second potential's proposal. 5 of the lowest paths were then tried in DFT. The record gives one that runs downhill from the gas if there is one, and otherwise the lowest, preferring those without side reactions. Each saddle has a negative curvature in DFT, and was followed down on both sides. A lower path, or another reaction altogether, may exist. Any barrier between the gas and the path's start wasn't searched for in DFT.", "clusters": "A value “on a cluster” is the slab's in HSE06-D3(BJ), plus the named method's less HSE06-D3(BJ)'s on C2H19GaN2O4Si2, which is cut from each structure around the reacting atoms, with H on its 9 cut bonds. A gas is its own cluster. Those runs are PySCF's, all-electron and scalar-relativistic (X2C), with density fitting and no counterpoise correction. The functionals are in x2c-TZVPPall with added diffuse functions, and the VV10 and rVV10 terms are evaluated on densities that were converged without them. Whatever the cluster leaves out, such as most of a molecule's binding by dispersion, stays the hybrid's. As a test of the cut, the change from r²SCAN+rVV10 to HSE06-D3(BJ) in the barrier differs by 0.08 eV between cluster and slab, or 32% of that value. In six other cases, ωB97M-V's values on a cluster lay a mean 0.07 eV (6%) from its values on the whole slab in our DFT code, mostly binding more, and 0.19 eV (25%) for one adsorption.", "zero_point_terms": "They are harmonic, from the vibrations of 18 atoms at and around the reacting bonds, with all the others held. Each is for r²SCAN+rVV10's own states, and needn't suit a method whose value is between others. DFT's are from central differences of 0.03 Å, which soften the turning of an X–H, so that a free H₂'s or HF's reads up to about 200i cm⁻¹. "}, "known_errors": ["This sort of step missed our check against measurements. Against 4 measured apparent activation energies, of silanes with silica's OH and of water with Al–CH₃, with zero-point terms added, r²SCAN+rVV10 was off by 0.27 eV on average (31% of their mean size), and too low in 2. On the same structures the error was 0.26 eV (30%) in HSE06-D3(BJ), 0.28 eV (33%) in rev-vdW-DF2, 0.48 eV (56%) in RPBE. Of 5 differences over 0.3 eV between those cases, r²SCAN+rVV10 had the right sign in 3, and was off by 0.45 eV (55%) on average. One reference was measured in supercritical CO₂, and one is our slope through two measured rates. No barrier of a metal precursor, or on a nitride, was checked. As a rough test of energies, one molecule's ligand exchanges in r²SCAN+rVV10 released this share of a whole cycle's measured heat, which includes the film's condensation: 72% for Al₂O₃. These checks, and any counts of repeated searches, are from calculations in our DFT code, another code. On our DFT code's structures for 81 cases, VASP's barriers and energies differed from that code's by a mean 0.016 eV in r²SCAN+rVV10 (1.4% of their mean size), by 0.009 eV or less in HSE06-D3(BJ) and RPBE (under 1%), and by 0.031 eV in rev-vdW-DF2 (3%). In the 38 quickest of 64 cases that were repeated whole, r²SCAN+rVV10's values differed by a median 0.013 eV (1%). But three of those searches ended with another path or site, and had values up to fourfold, or 1.5 eV, apart.", "In 97 random steps of this kind, searched with one potential, a second search with twice the tries found a path more than 0.1 eV lower, or one with no barrier, in 16, where barriers averaged 0.9 eV. Three slower ones hadn't ended, and neither search can find a mechanism that wasn't among its routes.", "In our DFT code, a finer k-mesh moved barriers and reaction energies by under 0.01 eV on average (under 1%), and by 0.17 eV at most.", "Energies are electronic ones, extrapolated to no smearing, with no zero-point, thermal or entropy terms and no spin–orbit coupling. They hold for this slab and coverage, and the slab's size wasn't varied for this case."], "doubts": ["Some of these results are doubtful; see the notes after them."], "reacting_bonds": {"site_and_mechanism": "at the grafted Ga, with the molecule's proton passed on by an OH bonded to one Ga and one Si", "bonds_to_form": ["Ga112–O131", "H132–O104", "H108–N123"], "bonds_to_break": ["O131–H132", "O104–H108"], "bonds_free_to_break_or_stay": ["Ga112–N123"]}, "outcome": "One saddle was found on the path. The path's largest rise is from the path's end to the products apart.", "values": [{"quantity": "barrier", "definition": "The energy of the saddle less that of the adsorbed complex. The path itself starts 0.23 eV above the latter, and no barrier between those two was calculated.", "eV": {"r²SCAN+rVV10": 0.26, "HSE06-D3(BJ)": 0.26, "rev-vdW-DF2": 0.27, "RPBE": 0.16, "ωB97M-V on a cluster": 0.3}, "agreement": "The slab's 3 methods with dispersion span 0.01 eV, or 4% of r²SCAN+rVV10's value.", "zero_point_term_to_add_eV": {"r²SCAN+rVV10": -0.07}}, {"quantity": "saddle's energy from the gas", "definition": "The energy of the saddle less that of the reactants apart. It's negative where the saddle lies below the gas's level.", "eV": {"r²SCAN+rVV10": -0.7, "HSE06-D3(BJ)": -0.63, "rev-vdW-DF2": -0.62, "RPBE": -0.26, "ωB97M-V on a cluster": -0.56}, "agreement": "The slab's 3 methods with dispersion agree on the sign, and span 0.08 eV, or 11% of r²SCAN+rVV10's value. RPBE, without dispersion, has the same sign as r²SCAN+rVV10.", "zero_point_term_to_add_eV": {"r²SCAN+rVV10": 0.03}}, {"quantity": "reverse barrier", "definition": "The energy of the saddle less that of the path's end.", "eV": {"r²SCAN+rVV10": 0.71, "HSE06-D3(BJ)": 0.77, "rev-vdW-DF2": 0.66, "RPBE": 0.86, "ωB97M-V on a cluster": 0.89}, "agreement": "The slab's 3 methods with dispersion span 0.11 eV, or 15% of r²SCAN+rVV10's value.", "zero_point_term_to_add_eV": {"r²SCAN+rVV10": -0.13}}, {"quantity": "largest rise", "definition": "Each method's own largest rise from one state to a later one, between the reactants and the products, among the states that it calculated. In r²SCAN+rVV10 it's from the path's end to the products apart.", "eV": {"r²SCAN+rVV10": 1.26, "HSE06-D3(BJ)": 1.24, "rev-vdW-DF2": 1.16, "RPBE": 0.62, "ωB97M-V on a cluster": 1.24}, "agreement": "The slab's 3 methods with dispersion span 0.10 eV, or 8% of r²SCAN+rVV10's value.", "zero_point_term_to_add_eV": {"r²SCAN+rVV10": -0.12}}, {"quantity": "adsorption energy", "definition": "The energy of the adsorbed complex less that of the reactants apart. It's negative where the gas binds, before it reacts. Only places near the reacting sites were searched.", "eV": {"r²SCAN+rVV10": -0.96, "HSE06-D3(BJ)": -0.89, "rev-vdW-DF2": -0.89, "RPBE": -0.41, "ωB97M-V on a cluster": -0.86}, "agreement": "The slab's 3 methods with dispersion agree on the sign, and span 0.07 eV, or 7% of r²SCAN+rVV10's value. RPBE, without dispersion, has the same sign as r²SCAN+rVV10.", "zero_point_term_to_add_eV": {"r²SCAN+rVV10": 0.11}}, {"quantity": "reaction energy", "definition": "The energy of the products apart less that of the reactants apart. It's negative where the step releases energy. The surface after was relaxed from this path's end, and may not be in its lowest form.", "eV": {"r²SCAN+rVV10": -0.16, "HSE06-D3(BJ)": -0.16, "rev-vdW-DF2": -0.12, "RPBE": -0.5, "ωB97M-V on a cluster": -0.21}, "agreement": "The slab's 3 methods with dispersion agree on the sign, and span 0.04 eV, or 25% of r²SCAN+rVV10's value. RPBE, without dispersion, has the same sign as r²SCAN+rVV10.", "zero_point_term_to_add_eV": {"r²SCAN+rVV10": 0.05}}, {"quantity": "reaction energy to the lowest product found", "definition": "The same equation's energy, to the lowest product of a separate search over sites and conformers, which a learned potential proposed and DFT relaxed. No path to that product was calculated. This case's series take this value. Its route or site, before it relaxed: at the grafted Ga, with the molecule's proton passed on by an OH bonded to one Si. In it O105 is bonded to H132 and Si82; Ga112 is bonded to O98, O131, N123 and O104; O131 is bonded to H133 and Ga112; H132 is bonded to O105.", "eV": {"r²SCAN+rVV10": -0.24, "HSE06-D3(BJ)": -0.23, "rev-vdW-DF2": -0.19, "RPBE": -0.53}, "agreement": "The slab's 3 methods with dispersion agree on the sign, and span 0.05 eV, or 21% of r²SCAN+rVV10's value. RPBE, without dispersion, has the same sign as r²SCAN+rVV10."}, {"quantity": "reaction energy before anything leaves", "definition": "The energy of the path's end less that of the reactants apart.", "eV": {"r²SCAN+rVV10": -1.42, "HSE06-D3(BJ)": -1.4, "rev-vdW-DF2": -1.28, "RPBE": -1.12, "ωB97M-V on a cluster": -1.46}, "agreement": "The slab's 3 methods with dispersion agree on the sign, and span 0.14 eV, or 10% of r²SCAN+rVV10's value. RPBE, without dispersion, has the same sign as r²SCAN+rVV10.", "zero_point_term_to_add_eV": {"r²SCAN+rVV10": 0.17}}, {"quantity": "desorption energy of what leaves", "definition": "The energy of the products apart less that of the path's end. It includes the surface's relaxation afterwards, and no barrier to it was searched for.", "eV": {"r²SCAN+rVV10": 1.26, "HSE06-D3(BJ)": 1.24, "rev-vdW-DF2": 1.16, "RPBE": 0.62, "ωB97M-V on a cluster": 1.24}, "agreement": "The slab's 3 methods with dispersion agree on the sign, and span 0.10 eV, or 8% of r²SCAN+rVV10's value. RPBE, without dispersion, has the same sign as r²SCAN+rVV10.", "zero_point_term_to_add_eV": {"r²SCAN+rVV10": -0.12}}], "rate_constants": {"about": "log₁₀ of rates in s⁻¹ over one saddle at one site, by harmonic transition-state theory. Each takes its method's energies, and r²SCAN+rVV10's quantum vibrations of the atoms that the zero-point terms cover, with those under 50 cm⁻¹ raised to that. The spread is that of the methods with dispersion. It isn't the whole error, since tunnelling, other paths, anharmonic motion and the other atoms' entropy are left out. None is given where a barrier is too low for the theory, or from a molecule that the method binds by under 3kT. They haven't been checked against measurements, and aren't rates of growth or etching.", "tables": [{"of": "From the adsorbed complex over the saddle. The molecule can desorb instead, so this doesn't rank gases by how readily they react. The products lie above this saddle, so the whole step can be far slower.", "rates": [{"celsius": 100, "log10_per_second": {"r²SCAN+rVV10": 10.2, "HSE06-D3(BJ)": 10.2, "rev-vdW-DF2": 10.0, "RPBE": 11.6, "ωB97M-V on a cluster": 9.7}, "spread_in_decades": 0.5}, {"celsius": 200, "log10_per_second": {"r²SCAN+rVV10": 10.7, "HSE06-D3(BJ)": 10.7, "rev-vdW-DF2": 10.6, "RPBE": 11.8, "ωB97M-V on a cluster": 10.3}, "spread_in_decades": 0.4}, {"celsius": 300, "log10_per_second": {"r²SCAN+rVV10": 11.1, "HSE06-D3(BJ)": 11.1, "rev-vdW-DF2": 10.9, "RPBE": 12.0, "ωB97M-V on a cluster": 10.7}, "spread_in_decades": 0.4}, {"celsius": 400, "log10_per_second": {"r²SCAN+rVV10": 11.3, "HSE06-D3(BJ)": 11.3, "rev-vdW-DF2": 11.2, "RPBE": 12.1, "ωB97M-V on a cluster": 11.0}, "spread_in_decades": 0.3}]}, {"of": "Backwards from the path's end over the saddle. The molecule can desorb instead, so this doesn't rank gases by how readily they react.", "rates": [{"celsius": 100, "log10_per_second": {"r²SCAN+rVV10": 4.1, "HSE06-D3(BJ)": 3.3, "rev-vdW-DF2": 4.9, "RPBE": 2.1, "ωB97M-V on a cluster": 1.7}, "spread_in_decades": 3.2}, {"celsius": 200, "log10_per_second": {"r²SCAN+rVV10": 5.8, "HSE06-D3(BJ)": 5.1, "rev-vdW-DF2": 6.4, "RPBE": 4.2, "ωB97M-V on a cluster": 3.9}, "spread_in_decades": 2.5}, {"celsius": 300, "log10_per_second": {"r²SCAN+rVV10": 6.9, "HSE06-D3(BJ)": 6.3, "rev-vdW-DF2": 7.3, "RPBE": 5.5, "ωB97M-V on a cluster": 5.3}, "spread_in_decades": 2.0}, {"celsius": 400, "log10_per_second": {"r²SCAN+rVV10": 7.6, "HSE06-D3(BJ)": 7.2, "rev-vdW-DF2": 8.0, "RPBE": 6.5, "ωB97M-V on a cluster": 6.3}, "spread_in_decades": 1.7}]}]}, "notes": ["HSE06-D3(BJ)'s exact exchange is on VASP's coarser grid (PRECFOCK = Fast). "], "states": {"about": "All of these are r²SCAN+rVV10's, unless a key names another method. An atom's number is its place in the cell, and a bonded neighbour is any atom within about 1.3 times the sum of the covalent radii, which at a saddle can be a mere contact. Energies count from the surface before the step, with any arriving gas far away. An imaginary wavenumber is from DFT's curvature along a direction that the optimiser's model gave, so its size is roughly a lower limit. Stiff vibrations are the harmonic ones above 1300 cm⁻¹, of the atoms around the reacting bonds alone. A slab's gap and edges are those of the whole thin slab at its k-points, surface states and underside included, so they aren't the material's own. Where a molecule has no bound empty level, its LUMO is a state of its box. The dipole is the whole cell's, and is positive where its positive end is on top. Bader's charges are from VASP's smooth valence density, in basins that critic2 found, and in tests lay up to 0.23 e from those of our DFT code (about 6% of Si's, and 10% of H's). ", "in_order": [{"state": "the surface before the step", "is": "a minimum", "lengths_Å": {"H108–N123": 2.55, "O104–H108": 0.98, "Ga112–N123": 1.89}, "bonded_neighbours_Å": {"O104": "H108 0.98, Si81 1.68, Ga112 2.08", "H108": "O104 0.98", "Ga112": "O98 1.82, O104 2.08, N114 1.88, N123 1.89", "N123": "C124 1.47, C122 1.47, Ga112 1.89"}, "bader_charges_e": {"O104": -1.46, "H108": 0.69, "Ga112": 1.75, "N123": -1.25}, "gap_eV": {"r²SCAN+rVV10": 4.44, "HSE06-D3(BJ)": 5.3}, "band_edges_from_the_vacuum_eV": {"r²SCAN+rVV10": {"highest_filled": -5.57, "lowest_empty": -1.13}, "HSE06-D3(BJ)": {"highest_filled": -6.24, "lowest_empty": -0.94}}, "dipole_e_Å": 0.43}, {"state": "the arriving gas", "is": "a molecule of H₂O", "lengths_Å": {"O131–H132": 0.96}, "stiff_vibrations_per_cm": [1629, 3778, 3882], "bonded_neighbours_Å": {"O131": "H132 0.96, H133 0.96", "H132": "O131 0.96"}, "bader_charges_e": {"O131": -1.25, "H132": 0.62}, "homo_lumo_gap_eV": {"r²SCAN+rVV10": 7.19, "HSE06-D3(BJ)": 7.95}}, {"state": "the adsorbed complex", "is": "a minimum off the path, the lowest that was found with the gas whole, which may lie at another site", "energy_eV": -0.96, "lengths_Å": {"O131–H132": 0.99, "O131–H108": 1.47, "H132–O97": 1.74}, "bonded_neighbours_Å": {"O97": "H101 1.04, Si73 1.62", "H108": "O104 1.05", "O131": "H133 0.97, H132 0.99", "H132": "O131 0.99"}, "bader_charges_e": {"O97": -1.51, "H108": 0.69, "O131": -1.32, "H132": 0.68, "sum over the atoms from the gas": 0.04}, "gap_eV": {"r²SCAN+rVV10": 4.34, "HSE06-D3(BJ)": 5.17}, "dipole_e_Å": 0.37}, {"state": "the path's start", "is": "a minimum", "energy_eV": -0.73, "lengths_Å": {"Ga112–O131": 2.0, "H132–O104": 1.76, "H108–N123": 1.78, "O131–H132": 0.99, "O104–H108": 1.01, "Ga112–N123": 1.88}, "other_bonds_since_the_reactants": "O104–Ga112 parted"}, {"state": "the saddle", "is": "a saddle", "energy_eV": -0.7, "lengths_Å": {"Ga112–O131": 1.98, "H132–O104": 1.68, "H108–N123": 1.43, "O131–H132": 1.0, "O104–H108": 1.13, "Ga112–N123": 1.91}, "angles_deg": {"H132–O131–Ga112": 105, "N123–Ga112–O131": 92, "O131–H132–O104": 152, "H108–O104–H132": 85, "O104–H108–N123": 162, "Ga112–N123–H108": 95}, "imaginary_wavenumber_per_cm": 433, "bonded_neighbours_Å": {"O104": "H108 1.13, Si81 1.60", "H108": "O104 1.13", "Ga112": "O98 1.81, O131 1.98, N114 1.88, N123 1.91", "N123": "C124 1.47, C122 1.47, Ga112 1.91", "O131": "H133 0.99, H132 1.00, Ga112 1.98", "H132": "O131 1.00"}, "bader_charges_e": {"O104": -1.5, "H108": 0.62, "Ga112": 1.76, "N123": -1.23, "O131": -1.32, "H132": 0.68}, "gap_eV": {"r²SCAN+rVV10": 4.53, "HSE06-D3(BJ)": 5.26}, "dipole_e_Å": 0.64, "other_bonds_since_the_reactants": "O104–Ga112 parted"}, {"state": "the path's end", "is": "a minimum", "energy_eV": -1.42, "lengths_Å": {"Ga112–O131": 1.84, "H132–O104": 1.01, "H108–N123": 1.03, "O131–H132": 1.58, "O104–H108": 2.29, "Ga112–N123": 2.04}, "bonded_neighbours_Å": {"O104": "H132 1.01, Si81 1.61", "H108": "N123 1.03", "Ga112": "O98 1.81, O131 1.84, N114 1.86, N123 2.04", "N123": "H108 1.03, C124 1.48, C122 1.48, Ga112 2.04", "O131": "H133 0.97, Ga112 1.84", "H132": "O104 1.01"}, "bader_charges_e": {"O104": -1.49, "H108": 0.5, "Ga112": 1.8, "N123": -1.22, "O131": -1.3, "H132": 0.66}, "gap_eV": {"r²SCAN+rVV10": 4.2, "HSE06-D3(BJ)": 4.92}, "dipole_e_Å": 0.67, "other_bonds_since_the_reactants": "O104–Ga112 parted"}, {"state": "the surface after the step", "is": "a minimum", "lengths_Å": {"Ga112–O131": 1.81, "H132–O104": 0.98, "O131–H132": 1.82}, "stiff_vibrations_per_cm": [3408, 3827], "bonded_neighbours_Å": {"O104": "H132 0.98, Si81 1.61", "Ga112": "O98 1.79, O131 1.81, O105 2.08, N114 1.89", "O131": "H133 0.96, Ga112 1.81", "H132": "O104 0.98"}, "bader_charges_e": {"O104": -1.5, "Ga112": 1.85, "O131": -1.27, "H132": 0.69}, "gap_eV": {"r²SCAN+rVV10": 4.85, "HSE06-D3(BJ)": 5.71}, "band_edges_from_the_vacuum_eV": {"r²SCAN+rVV10": {"highest_filled": -6.26, "lowest_empty": -1.41}, "HSE06-D3(BJ)": {"highest_filled": -6.95, "lowest_empty": -1.24}}, "dipole_e_Å": 0.37, "other_bonds_since_the_reactants": "O105–Ga112 formed, and O104–Ga112 parted"}, {"state": "the leaving gas", "is": "a molecule of C₂H₇N", "lengths_Å": {"H108–N123": 1.01}, "bonded_neighbours_Å": {"H108": "N123 1.01", "N123": "H108 1.01, C122 1.45, C124 1.45"}, "bader_charges_e": {"H108": 0.4, "N123": -1.14}, "homo_lumo_gap_eV": {"r²SCAN+rVV10": 5.13, "HSE06-D3(BJ)": 5.61}}]}, "structures": {"about": "Positions in Å of the reacting groups and the atoms that hold them, with the vacuum along +z. The slab is periodic in its plane, so two bonded atoms may be printed a cell apart. The minima and saddles are r²SCAN+rVV10's.", "the path's start": "Si81 5.08 12.22 12.81; O98 1.25 11.36 13.72; O104 4.94 11.73 14.35; H108 4.27 11.08 14.73; Ga112 1.80 11.81 15.39; N114 0.35 12.87 16.00; C122 2.63 9.13 15.79; N123 3.06 10.52 15.91; C124 3.76 10.73 17.18; H125 2.07 8.98 14.86; H126 1.99 8.81 16.63; H127 3.50 8.47 15.75; H128 4.06 11.77 17.29; H129 4.66 10.11 17.21; H130 3.14 10.45 18.05; O131 3.10 13.33 15.44; H132 3.94 13.01 15.02; H133 2.70 14.08 14.94", "the saddle": "Si81 5.08 12.22 12.84; O98 1.27 11.34 13.75; O104 4.88 11.73 14.36; H108 4.15 11.06 14.90; Ga112 1.85 11.85 15.38; N114 0.39 12.81 16.08; C122 2.81 9.18 15.72; N123 3.20 10.59 15.86; C124 3.87 10.80 17.15; H125 2.33 9.02 14.75; H126 2.12 8.87 16.51; H127 3.70 8.54 15.76; H128 4.16 11.85 17.26; H129 4.78 10.19 17.20; H130 3.23 10.52 17.99; O131 3.14 13.35 15.42; H132 3.96 12.99 14.98; H133 2.74 14.10 14.92", "the path's end": "Si81 5.10 12.24 12.81; O98 1.22 11.34 13.69; O104 4.87 11.59 14.27; H108 3.38 10.01 14.98; Ga112 1.71 11.77 15.37; N114 0.18 12.43 16.18; C122 1.88 8.83 15.72; N123 2.72 10.04 15.78; C124 3.54 10.09 17.01; H125 1.29 8.84 14.81; H126 1.21 8.83 16.59; H127 2.50 7.93 15.74; H128 4.19 10.96 16.98; H129 4.15 9.18 17.09; H130 2.88 10.15 17.87; O131 3.14 12.89 15.66; H132 4.31 12.18 14.86; H133 2.91 13.77 15.31"}, "notes_on_the_results": {"doubts": ["One of the potential's lowest adsorbed complexes reacted as DFT relaxed it, by this step or another, so there may be a way with no barrier, or a deeper well before the saddle."]}, "run_times": ["search for the lowest product with the learned potential PET-MAD and D3(BJ), 2 runs (133 to 140 atoms): 548 to 688 s each on 16 vCPUs (AMD EPYC).", "first guesses at the step's saddles with the learned potential PET-MAD and D3(BJ), 2 runs (133 to 140 atoms): 476 to 631 s each on 16 vCPUs (AMD EPYC, Intel Xeon).", "relaxations with a learned potential, and not DFT, 3 runs (123 to 133 atoms): 18 to 59 s each on one shared H100.", "checks of the proposed structures with the learned potential PET-MAD and D3(BJ), 3 runs (133 to 140 atoms): 52 to 596 s each on 8 vCPUs (AMD EPYC, Intel Xeon).", "search for the step's paths with the learned potential PET-MAD and D3(BJ) (133 atoms): 5,231 s on 16 vCPUs (Intel Xeon).", "searches for saddles and their ends with a learned potential, and not DFT, 3 runs (133 atoms): 15 to 333 s each on one shared H100.", "single points of a molecule or a capped cluster in HSE06-D3(BJ), ωB97M-V, r²SCAN+rVV10, in a triple-zeta basis, in PySCF, 4 runs (27 to 30 atoms): 181 to 226 s each on 16 vCPUs (AMD EPYC).", "single points of a molecule or a capped cluster in HSE06-D3(BJ), ωB97M-V, r²SCAN+rVV10, in a triple-zeta basis, in PySCF, 3 runs (3 to 20 atoms): 15 to 153 s each on 8 vCPUs (AMD EPYC, Intel Xeon)."]}